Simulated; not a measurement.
{"formula": "GeSiON2", "space_group": "P2_1", "property": "orbital make-up of the electronic states", "method": {"name": "r²SCAN, with Löwdin's projections of the states", "program": "our DFT code", "known_error": "In our tests on 61 crystals, our DFT code and VASP agreed within 0.05 eV on a centre and 1 point on a share nine times in ten, but another choice of orbitals often changes a share by 10 to 60% of itself, and typically moves a centre by 0.1 eV, or by 0.3 for an early metal's d and 0.7 for a metal's p."}, "notes": ["Our DFT code projects the states on free atoms' orbitals, made orthogonal by Löwdin's method, and our own script averages over energy, so counts and shares are approximate.", "A shell's centre is the mean energy of the middle 80% of its filled states, over all its element's atoms, and its marks are the means around their 10% and 90% points. Its count includes its share of the bonds, so a formally empty shell has one too.", "What a shell has below the lowest energy that is counted, as in the 2s bands of N, O and F, is left out, so its count can be short.", "Energies are from the valence-band top, and states are counted down to −12 eV, or −17 for Ge 4s. A shell may have gaps between its marks, so its centre is a mean and needn't be a level. Weight in a distant band can pull a mark far out, and the centre too.", "The shares of the highest filled and the lowest empty state are means over any states that are degenerate with them. Those within 0.3 eV can differ, since a flatter band nearby can outweigh that state.", "The remaining notes are on the crystal's structure and ground state.", "The gap in r²SCAN is typically 20 to 30% too narrow, by our tests."], "caution": "Some of these results are doubtful; see the notes after them.", "structure": {"cell": {"a": 5.355, "b": 4.981, "c": 5.374, "beta": 116.65}, "sites": [["Ge", "2a", 0.0245, 0, 0.177], ["Si", "2a", 0.3326, 0.4985, 0.4774], ["O", "2a", 0.2353, 0.4326, 0.7171], ["N", "2a", 0.0929, 0.3566, 0.1696], ["N", "2a", 0.3498, 0.8371, 0.4203]], "relaxed_in": "r²SCAN", "starting_structure": "a calculated one from the Materials Project"}, "values": {"filled_shells": {"Ge 4s": {"electrons_per_atom": 0.7, "centre_eV": -9.7, "lower_mark_eV": -16.2, "upper_mark_eV": -5.4}, "Ge 4p": {"electrons_per_atom": 1.1, "centre_eV": -4.59, "lower_mark_eV": -7.0, "upper_mark_eV": -2.1}, "Si 3p": {"electrons_per_atom": 1.0, "centre_eV": -4.66, "lower_mark_eV": -7.4, "upper_mark_eV": -2.1}, "O 2p": {"electrons_per_atom": 5.1, "centre_eV": -3.27, "lower_mark_eV": -7.4, "upper_mark_eV": -1.3}, "N 2p": {"electrons_per_atom": 4.5, "centre_eV": -3.14, "lower_mark_eV": -7.3, "upper_mark_eV": -0.4}}, "shares_within_0.3_eV_of_the_valence_band_top_percent": {"N 2p": 82, "O 2p": 13, "Ge 4p": 1, "Si 3p": 1, "the rest": 3}, "shares_within_0.3_eV_of_the_conduction_band_bottom_percent": {"Ge 4s": 34, "N 2p": 5, "Ge 4p": 3, "O 2p": 3, "Si 3p": 2, "the rest": 53}, "shares_of_the_highest_filled_state_percent": {"N 2p": 91, "O 2p": 4, "Ge 4p": 1, "the rest": 4}, "shares_of_the_lowest_empty_state_percent": {"Ge 4s": 36, "N 2p": 3, "O 2p": 3, "Ge 4p": 1, "the rest": 57}}, "ground_state": {"method": "r²SCAN", "program": "our DFT code", "energy_above_hull_meV_per_atom": 50, "magnetic_order": "none"}, "notes_on_the_results": {"notes": ["The rest of the states lies in shells that aren't named, such as most elements' outer s, or in no orbital, as between the atoms. At the conduction-band bottom it is so large that the named shells are a poor description."]}, "run_times": {"this_property": ["Our DFT code, r²SCAN single point with density of states (10 atoms, 150 k-points, 1,584-point k-mesh for the density of states): 28 s on 16 vCPUs (AMD EPYC)."]}}